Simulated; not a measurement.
{"formula": "Zn2GeSiN4", "space_group": "P2_1", "property": "lattice thermal conductivity", "of": {"temperature_K": 600}, "method": {"name": "the phonons' Boltzmann equation with three-phonon, four-phonon and isotope scattering, and wave-like tunnelling between branches, on forces from r²SCAN", "program": "The DFT code, phono3py 4.13 and FourPhonon 1.3, with our own scripts for the force constants", "known_error": "In our test of r²SCAN near 300 K on 44 crystals that are bonded in three dimensions, it lay typically 13% above single crystals' measured values and 50% above polycrystals', and one in ten was off by a factor of 2."}, "notes": ["Ge and Si are ordered here on sites with like surroundings, over which a real sample may mix them at random. The conductivity is the ordered model's. Scattering by disorder is left out, so the disordered alloy's may be several times lower, above all where it mixes unlike masses.", "The conductivity is a mean over directions, for the perfect lattice as it is at 0 K, whether or not that survives to this temperature.", "The force constants were fitted to the forces in 142 randomly displaced supercells, with Born charges found by perturbation theory with r²SCAN.", "The strongest bonds set the cubic forces' share, which says little of a loosely held atom.", "The carriers' medians are weighted by the heat that each mode carries, and that of the free path needn't be the product of the other two. These medians follow whichever modes still carry the heat, so more scattering can raise them.", "Branches are counted from the lowest at each wavevector.", "The phonons' mesh has 441 wavevectors, and a listed mode's share of the heat is that of all its equivalent wavevectors together. The modes nearest Γ also stand for the longer waves that the mesh misses, so their shares, and those of the lowest frequencies, depend on the mesh.", "Tunnelling between branches is in the conductivity, and is left out of the shares of the heat and of the medians.", "The grains' walls are taken to scatter every phonon. The values by axis within one grain have the bulk crystal's tunnelling.", "An element's sites are numbered in the order in which the structure lists them.", "Wavevectors q are in the reciprocal axes of the conventional cell.", "The remaining notes are on the crystal's structure and ground state.", "The gap in r²SCAN is typically 20 to 30% too narrow, by our tests."], "structure": {"cell": {"a": 5.343, "b": 5.098, "c": 6.342, "beta": 90.25}, "sites": [["Zn", "2a", 0.0787, 0, 0.3721], ["Zn", "2a", 0.4106, 0.5009, 0.8788], ["Ge", "2a", 0.4245, 0.503, 0.3704], ["Si", "2a", 0.0742, -0.0011, 0.8786], ["N", "2a", 0.0573, 0.3423, 0.9035], ["N", "2a", 0.091, 0.4007, 0.3482], ["N", "2a", 0.3864, 0.8991, 0.8603], ["N", "2a", 0.4361, 0.8653, 0.3879]], "relaxed_in": "r²SCAN", "starting_structure": "a calculated one from the Materials Project"}, "values": {"conductivity_W_per_m_K": 20, "conductivity_by_axis_W_per_m_K": {"a": 18, "b": 22, "c": 19}, "isotopically_pure_conductivity_W_per_m_K": 20, "conductivity_in_100_nm_grains_W_per_m_K": 7.8, "conductivity_by_axis_within_one_100_nm_grain_W_per_m_K": {"a": 7.2, "b": 8.7, "c": 7.4}, "frequency_below_which_heat_is_carried_in_100_nm_grains_cm-1": {"50%": 98, "90%": 182}, "percent_of_heat_by_the_lowest_three_branches_in_100_nm_grains": 82, "lattice_thermal_diffusivity_mm2_per_s": 5.9, "isochoric_heat_capacity_MJ_per_m3_K": 3.4, "heat_carriers": {"median_free_path_nm": 210, "median_speed_km_per_s": 4.1, "median_lifetime_ps": 40, "percent_of_heat_capacity_that_carries_half_the_heat": 0.33}, "frequency_below_which_heat_is_carried_cm-1": {"50%": 71, "90%": 126}, "percent_of_heat_by_frequency_cm-1": {"0 to 40": 15, "40 to 60": 23, "60 to 80": 19, "80 to 100": 18, "100 to 120": 11, "120 to 140": 8, "140 to 160": 1, "over 160": 5}, "percent_of_heat_by_branch": {"1": 37, "2": 32, "3": 24, "4": 1, "5": 0, "6": 0, "7 to 48": 5}, "modes_that_carry_the_most_heat": [{"branch": 1, "at": "q = (0, 1/9, 0)", "equivalent_wavevectors": 2, "frequency_cm-1": 29, "speed_km_per_s": 4.0, "lifetime_ps": 260, "percent_of_heat": 3.7}, {"branch": 2, "at": "q = (0, 1/9, 0)", "equivalent_wavevectors": 2, "frequency_cm-1": 32, "speed_km_per_s": 4.2, "lifetime_ps": 210, "percent_of_heat": 3.4}, {"branch": 1, "at": "q = (0, 0, 1/7)", "equivalent_wavevectors": 2, "frequency_cm-1": 32, "speed_km_per_s": 4.4, "lifetime_ps": 170, "percent_of_heat": 3.1}, {"branch": 1, "at": "q = (0, 1/9, 1/7)", "equivalent_wavevectors": 4, "frequency_cm-1": 45, "speed_km_per_s": 4.3, "lifetime_ps": 100, "percent_of_heat": 3.0}, {"branch": 3, "at": "q = (1/7, 0, 0)", "equivalent_wavevectors": 2, "frequency_cm-1": 71, "speed_km_per_s": 7.6, "lifetime_ps": 44, "percent_of_heat": 3.0}, {"branch": 2, "at": "q = (1/7, 0, 0)", "equivalent_wavevectors": 2, "frequency_cm-1": 41, "speed_km_per_s": 4.4, "lifetime_ps": 130, "percent_of_heat": 2.9}, {"branch": 3, "at": "q = (1/7, 1/9, 0)", "equivalent_wavevectors": 4, "frequency_cm-1": 88, "speed_km_per_s": 7.2, "lifetime_ps": 31, "percent_of_heat": 2.9}, {"branch": 2, "at": "q = (0, 0, 1/7)", "equivalent_wavevectors": 2, "frequency_cm-1": 35, "speed_km_per_s": 4.4, "lifetime_ps": 160, "percent_of_heat": 2.9}], "heat_capacity_weighted_anharmonic_linewidth_percent_of_frequency": 1.5, "cubic_forces_at_classical_thermal_displacements_percent_of_harmonic": 19, "four_phonon_percent_of_heat_carrying_phonons_scattering": 7, "tunnelling_percent_of_conductivity": 2}, "ground_state": {"method": "r²SCAN", "program": "dft", "energy_above_hull_meV_per_atom": 6, "magnetic_order": "none"}, "notes_on_the_results": {"notes": ["The conductivity would be 8% higher without four-phonon scattering, and unchanged in the relaxation-time approximation.", "Our own correction for the longest sound waves, which phono3py's mesh samples poorly, gives 20% of the conductivity.", "Tunnelling isn't calculated again for the mean values without four-phonon scattering, with one isotope of each element and in grains, but is held at 0.31 W/(m K).", "By the fitted force constants, the lowest optical mode at Γ is 138 cm⁻¹, with 81% of its kinetic energy on Zn (46% on Zn2 and 35% on Zn1); and the lowest mode of the waves that double the cell, at q = (0, 0, 1/2), is 101 cm⁻¹, moving the atoms mostly along b, with 49% of its kinetic energy on Zn (38% on Zn1 and 12% on Zn2), 37% on Ge and 13% on N.", "A separate calculation of its harmonic spectrum, by frozen waves, found no imaginary mode at its own wavevectors."]}, "run_times": {"this_property": ["Drawing of randomly displaced supercells: 3 s on 4 vCPUs (AMD EPYC).", "r²SCAN single point, 82 runs: from 8 s to 25 s (both of those: 80 atoms, 4 k-points) on 16 vCPUs, summing to 17 min.", "r²SCAN single point, 64 runs: from 13 s (48 atoms, 6 k-points) to 28 s (64 atoms, 6 k-points) on 4 vCPUs (AMD EPYC), summing to 21 min.", "r²SCAN DFPT permittivity and Born charges with their ground state (16 atoms, 54 k-points, further k-points of its own for the field's response): 38 s on 4 vCPUs (Intel Xeon 6975P-C).", "phono3py and FourPhonon, phonon Boltzmann transport with three-phonon scattering and randomly sampled four-phonon processes, after a fit of force constants to given forces (16 atoms, 441 three-phonon q-points): 8.1 min on 16 vCPUs (AMD EPYC).", "Together these used 8.2 vCPU-hours."]}}